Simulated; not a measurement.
{"material": "Fm-3m TiC(100) on P6₃/mmc Cr₂AlC(10-10)", "family": "joints between two conductors", "design": {"substrate": "Cr2AlC", "film": "TiC", "fit": 1}, "method": "One abrupt interface between two stoichiometric slabs in vacuum, at 0 K, with the film strained to the substrate. Indices are on the axes of each space group's standard setting. Each crystal was relaxed beforehand in r²SCAN+rVV10 in VASP. The learned potential PET-MAD ranked its faces and endings, and with D3 chose the arrangement, and but for magnetic metals and some other magnets set the film's thinning and inner displacements and each slab's far face, which DFT holds as they are. r²SCAN+rVV10 in our DFT code (PAW, 480 eV, dipole correction) relaxed up to 6 Å on each side of the interface, and the same atoms of each slab alone, for up to three pairs of endings. The values are those of the pair with the highest work of separation less the cost of its two cuts, which is the potential's less what the bare slabs gain in DFT.", "check_against_measurements": {"summary": "The works were compared with published values for 30 pairs. The 6 pairs of solid elements, whose values rest on estimated surface energies, were 0.27 J/m² off (root mean square), but the 24 of a metal on a carbide, nitride or boride, mostly measured as liquid drops and then raised by 28% (the median by which the solid metals' calculated surface energies exceed their liquids' measured surface tensions), were 1.3 J/m² too high on average, and their differences hardly beat predicting none (1.15 against 1.26 J/m²). The work functions of 41 faces, nearly all of elements, were 0.31 eV off, and 0.11 eV too low on average. Works between other compounds, and the distance, are unchecked. About a fifth of the library was added after this comparison: most of its magnets, ordered alloys and semimetals, every crystal of over 24 atoms, and those with Pr, Nd or a noble gas.", "properties": {"work of separation": {"bar": "missed, with an error in a change of 1.18 J/m², against a bar of 0.45 and 1.44 for predicting no change", "least_change_taken_as_resolved": "1.45 J/m²"}, "contact potential": {"bar": "missed, with an error in a change of 0.41 eV, against a bar of 0.30 and 0.82 for predicting no change", "least_change_taken_as_resolved": "0.45 eV"}}}, "warnings": ["Nothing tests whether the two crystals would react, or whether this interface could be grown. Other faces, endings or oxygen contents can give very different values."], "substrate": {"formula": "Cr2AlC", "space_group": "P6_3/mmc", "lattice_lengths_A": [2.824, 2.824, 12.603], "face": "(10-10)", "cells_in_the_ending": 1, "outer_planes_before_relaxing": "Al, Cr₂ at 0.8 Å, C₂ at 1.6 Å, Cr₂Al at 2.4 Å", "bare_work_function_eV": 4.44}, "film": {"formula": "TiC", "space_group": "Fm-3m", "lattice_lengths_A": [4.326, 4.326, 4.326], "face": "(100)", "cells_in_the_ending": 1, "outer_planes_before_relaxing": "TiC, TiC at 2.2 Å", "note": "The lattice lengths are the unstrained crystal's, and the bare levels the strained film's.", "bare_work_function_eV": 4.62}, "fit": "12 cells of TiC(100) on 3 of Cr₂AlC(10-10), with [010] along [1-210], in 106.8 Å² and 264 atoms; the film is strained by −2.1% and −2.9% in the plane and +1.4% along its normal", "values": {"work_of_separation_J_per_m2": 1.64, "shortest_distance_across_A": 1.98, "contact_potential_eV": 0.18}, "standard_errors": {}, "definitions": {"work_of_separation_J_per_m2": "The energy to part the interface into two relaxed slabs, with the film still strained.", "shortest_distance_across_A": "The shortest distance between an atom of the substrate and one of the film.", "contact_potential_eV": "The film's work function less the substrate's, on the bare faces that join."}, "search": ["the learned potential PET-MAD, with D3's dispersion, relaxed 32 placings, and has a work of separation of 2.01 J/m² for this one", "Cr₂AlC ends, before relaxing and in one cell of its face, in Al, Cr₂ at 0.8 Å, C₂ at 1.6 Å, Cr₂Al at 2.4 Å", "TiC ends, before relaxing and in one cell of its face, in TiC, TiC at 2.2 Å"], "other_endings": [], "bonding": "shortest distance across 1.98 Å (C–Cr, the film's atom first); contacts within 1.17 times their covalent radii and 0.7 Å of both atoms' shortest: C–Cr 7.5 per nm² at 1.98–2.46 Å, C–Al 3.7 per nm² at 2.00–2.25 Å, Ti–Cr 8.4 per nm² at 2.54–2.94 Å, Ti–Al 3.7 per nm² at 2.55–2.58 Å, Ti–C 1.9 per nm² at 2.76 Å", "structure": {"cell_A": [[8.473, 0.0, 0.0], [0.0, 12.603, 0.0], [0.0, 0.0, 38.4]], "symbols": "Al Cr Cr C C Cr Cr Al Cr Cr Al C C Cr Cr Al Cr Cr Al C C Cr Cr Al Cr Cr Al C C Cr Cr Al Cr Cr Al C C Cr Cr Al Al Cr Cr C C Cr Cr Al Cr Cr Al C C Cr Cr Al Cr Cr Al C C Cr Cr Al Cr Cr Al C C Cr Cr Al Cr Cr Al C C Cr Cr Al Al Cr Cr C C Cr Cr Al Cr Cr Al C C Cr Cr Al Cr Cr Al C C Cr Cr Al Cr Cr Al C C Cr Cr Al Cr Cr Al C C Cr Cr Al Ti C Ti C Ti C Ti C Ti C Ti C Ti C Ti C Ti C Ti C Ti C Ti C Ti C Ti C Ti C Ti C Ti C Ti C Ti C Ti C Ti C Ti C Ti C Ti C Ti C Ti C Ti C Ti C Ti C Ti C Ti C Ti C Ti C Ti C Ti C Ti C Ti C Ti C Ti C Ti C Ti C Ti C Ti C Ti C Ti C Ti C Ti C Ti C Ti C Ti C Ti C Ti C Ti C Ti C Ti C Ti C Ti C Ti C Ti C Ti C Ti C Ti C Ti C Ti C Ti C Ti C Ti C Ti C Ti C Ti C Ti C Ti C", "substrate_atoms": 120, "positions_from_the_learned_potential_A": [[0.0, 9.45, 6.71], [1.41, 7.42, 7.6], [1.41, 11.49, 7.6], [8.47, 0.09, 8.05], [0.0, 6.22, 8.04], [1.41, 5.28, 9.0], [1.41, 1.02, 8.99], [1.41, 9.45, 9.06], [0.0, 7.34, 9.78], [0.0, 11.56, 9.78], [8.47, 3.15, 9.66], [1.41, 0.04, 10.6], [1.41, 6.26, 10.6], [2.83, 5.21, 11.42], [2.83, 1.1, 11.42], [2.82, 9.45, 11.44], [1.41, 7.36, 12.22], [1.41, 11.54, 12.22], [1.41, 3.15, 12.2], [0.0, 0.0, 13.02], [0.0, 6.3, 13.02], [1.42, 5.24, 13.84], [1.41, 1.07, 13.84], [1.41, 9.45, 13.86], [0.02, 7.39, 14.62], [8.45, 11.53, 14.64], [0.02, 3.14, 14.53], [1.37, 12.59, 15.46], [1.46, 6.32, 15.46], [2.85, 5.28, 16.4], [2.79, 1.05, 16.24], [2.82, 9.46, 16.36], [1.46, 7.37, 17.02], [1.36, 11.54, 17.03], [1.41, 3.15, 16.83], [8.46, 12.4, 18.11], [0.05, 6.43, 17.84], [1.35, 5.31, 18.64], [1.47, 1.0, 18.63], [8.36, 2.92, 18.85], [2.83, 9.45, 6.71], [4.24, 7.42, 7.6], [4.24, 11.49, 7.6], [2.82, 0.09, 8.05], [2.83, 6.22, 8.04], [4.24, 5.28, 9.0], [4.24, 1.02, 8.99], [4.24, 9.45, 9.06], [2.82, 7.34, 9.78], [2.83, 11.56, 9.78], [2.82, 3.15, 9.66], [4.24, 0.04, 10.6], [4.24, 6.26, 10.6], [5.65, 5.21, 11.42], [5.65, 1.1, 11.42], [5.65, 9.45, 11.44], [4.24, 7.36, 12.22], [4.24, 11.54, 12.22], [4.24, 3.15, 12.2], [2.82, 0.0, 13.02], [2.82, 6.3, 13.02], [4.24, 5.24, 13.86], [4.23, 1.07, 13.84], [4.24, 9.45, 13.86], [2.85, 7.38, 14.64], [2.81, 11.52, 14.62], [2.8, 3.16, 14.53], [4.23, 12.58, 15.44], [4.25, 6.32, 15.49], [5.68, 5.28, 16.33], [5.62, 1.03, 16.33], [5.65, 9.46, 16.36], [4.27, 7.37, 17.04], [4.2, 11.54, 17.02], [4.26, 3.13, 16.73], [2.78, 12.48, 17.84], [2.84, 6.52, 18.1], [4.36, 5.63, 18.82], [4.03, 1.1, 18.63], [2.95, 3.4, 18.85], [5.65, 9.45, 6.71], [7.06, 7.42, 7.6], [7.06, 11.49, 7.6], [5.65, 0.09, 8.05], [5.65, 6.22, 8.04], [7.06, 5.28, 9.0], [7.06, 1.02, 8.99], [7.06, 9.45, 9.06], [5.65, 7.34, 9.78], [5.65, 11.56, 9.78], [5.65, 3.15, 9.66], [7.06, 0.04, 10.6], [7.06, 6.26, 10.6], [0.0, 5.21, 11.42], [0.0, 1.1, 11.42], [8.47, 9.45, 11.44], [7.06, 7.36, 12.22], [7.06, 11.54, 12.22], [7.06, 3.15, 12.2], [5.65, 0.0, 13.02], [5.65, 6.3, 13.02], [7.07, 5.23, 13.84], [7.06, 1.07, 13.85], [7.06, 9.45, 13.86], [5.66, 7.39, 14.63], [5.64, 11.53, 14.63], [5.65, 3.15, 14.5], [7.05, 12.59, 15.48], [7.07, 6.33, 15.45], [0.03, 5.26, 16.24], [8.45, 1.03, 16.4], [8.47, 9.46, 16.36], [7.1, 7.37, 17.02], [7.03, 11.55, 17.05], [7.04, 3.17, 16.73], [5.52, 12.46, 18.01], [5.77, 6.45, 18.0], [7.26, 5.21, 18.63], [6.94, 0.69, 18.82], [5.65, 3.16, 18.91], [0.36, 6.31, 31.58], [0.36, 4.21, 31.69], [0.36, 4.21, 29.46], [0.36, 6.31, 29.49], [0.35, 6.31, 27.3], [0.36, 4.21, 27.31], [0.35, 4.21, 25.14], [0.35, 6.32, 25.1], [0.34, 6.32, 22.98], [0.35, 4.22, 22.97], [0.34, 4.25, 20.94], [0.31, 6.27, 20.42], [2.47, 8.41, 31.58], [2.48, 6.31, 31.69], [2.48, 6.31, 29.46], [2.47, 8.41, 29.49], [2.47, 8.41, 27.3], [2.48, 6.31, 27.31], [2.47, 6.32, 25.12], [2.47, 8.42, 25.1], [2.46, 8.42, 22.93], [2.45, 6.32, 22.91], [2.44, 6.4, 20.78], [2.46, 8.44, 20.74], [4.59, 6.31, 31.58], [4.59, 4.21, 31.69], [4.59, 4.21, 29.46], [4.59, 6.31, 29.49], [4.59, 6.31, 27.3], [4.59, 4.21, 27.31], [4.59, 4.22, 25.14], [4.59, 6.32, 25.11], [4.57, 6.32, 22.95], [4.58, 4.21, 22.99], [4.57, 4.2, 21.0], [4.54, 6.29, 20.66], [6.71, 8.41, 31.58], [6.71, 6.31, 31.69], [6.71, 6.31, 29.46], [6.71, 8.41, 29.49], [6.71, 8.41, 27.3], [6.71, 6.31, 27.31], [6.7, 6.32, 25.12], [6.71, 8.41, 25.1], [6.71, 8.41, 22.94], [6.7, 6.31, 22.9], [6.64, 6.38, 20.8], [6.69, 8.43, 20.73], [0.36, 10.51, 31.58], [0.36, 8.41, 31.69], [0.36, 8.41, 29.46], [0.36, 10.51, 29.49], [0.35, 10.51, 27.3], [0.36, 8.41, 27.31], [0.35, 8.42, 25.11], [0.36, 10.51, 25.1], [0.37, 10.51, 22.93], [0.35, 8.4, 22.89], [0.34, 8.44, 20.8], [0.37, 10.49, 20.74], [2.47, 0.01, 31.58], [2.48, 10.51, 31.69], [2.48, 10.52, 29.46], [2.47, 0.01, 29.49], [2.47, 0.01, 27.3], [2.48, 10.51, 27.31], [2.48, 10.51, 25.12], [2.48, 0.01, 25.1], [2.49, 0.01, 22.99], [2.48, 10.53, 22.89], [2.49, 10.49, 20.79], [2.52, 0.06, 20.41], [4.59, 10.51, 31.58], [4.59, 8.41, 31.69], [4.59, 8.41, 29.46], [4.59, 10.51, 29.49], [4.59, 10.51, 27.3], [4.59, 8.41, 27.31], [4.59, 8.42, 25.11], [4.59, 10.51, 25.1], [4.6, 10.52, 22.94], [4.58, 8.41, 22.9], [4.58, 8.45, 20.82], [4.61, 10.5, 20.73], [6.71, 0.01, 31.58], [6.71, 10.51, 31.69], [6.71, 10.52, 29.46], [6.71, 0.01, 29.49], [6.71, 0.01, 27.3], [6.71, 10.51, 27.31], [6.71, 10.51, 25.11], [6.72, 0.01, 25.11], [6.73, 0.0, 22.95], [6.72, 10.52, 22.9], [6.73, 10.48, 20.81], [6.77, 0.04, 20.66], [0.36, 2.11, 31.58], [0.36, 0.01, 31.69], [0.36, 0.01, 29.46], [0.36, 2.11, 29.49], [0.35, 2.11, 27.3], [0.36, 0.01, 27.31], [0.36, 0.01, 25.12], [0.36, 2.11, 25.12], [0.38, 2.1, 22.99], [0.38, 0.01, 22.91], [0.39, 12.53, 20.78], [0.39, 2.1, 20.6], [2.47, 4.21, 31.58], [2.48, 2.11, 31.69], [2.48, 2.11, 29.46], [2.47, 4.21, 29.49], [2.47, 4.21, 27.3], [2.48, 2.11, 27.31], [2.48, 2.11, 25.14], [2.47, 4.22, 25.12], [2.45, 4.23, 22.99], [2.48, 2.11, 22.97], [2.48, 2.07, 20.94], [2.43, 4.23, 20.59], [4.59, 2.11, 31.58], [4.59, 0.01, 31.69], [4.59, 0.01, 29.46], [4.59, 2.11, 29.49], [4.59, 2.11, 27.3], [4.59, 0.01, 27.31], [4.6, 0.01, 25.12], [4.59, 2.11, 25.12], [4.59, 2.09, 22.99], [4.6, 0.01, 22.9], [4.66, 12.55, 20.8], [4.6, 2.12, 20.54], [6.71, 4.21, 31.58], [6.71, 2.11, 31.69], [6.71, 2.11, 29.46], [6.71, 4.21, 29.49], [6.71, 4.21, 27.3], [6.71, 2.11, 27.31], [6.71, 2.11, 25.14], [6.71, 4.22, 25.12], [6.71, 4.24, 22.99], [6.72, 2.12, 22.99], [6.74, 2.13, 21.0], [6.7, 4.2, 20.54]], "relaxed_positions_A": [[0.0, 9.45, 6.71], [1.41, 7.42, 7.6], [1.41, 11.49, 7.6], [8.47, 0.09, 8.05], [0.0, 6.22, 8.04], [1.41, 5.28, 9.0], [1.41, 1.02, 8.99], [1.41, 9.45, 9.06], [0.0, 7.34, 9.78], [0.0, 11.56, 9.78], [8.47, 3.15, 9.66], [1.41, 0.04, 10.6], [1.41, 6.26, 10.6], [2.83, 5.21, 11.42], [2.83, 1.1, 11.42], [2.82, 9.45, 11.44], [1.41, 7.36, 12.22], [1.41, 11.54, 12.22], [1.41, 3.15, 12.2], [0.0, 0.0, 13.02], [0.0, 6.3, 13.02], [1.42, 5.25, 13.85], [1.4, 1.05, 13.85], [1.41, 9.45, 13.88], [0.01, 7.39, 14.62], [8.46, 11.53, 14.64], [0.02, 3.14, 14.55], [1.38, 12.58, 15.48], [1.44, 6.32, 15.48], [2.86, 5.27, 16.38], [2.79, 1.04, 16.24], [2.82, 9.46, 16.4], [1.45, 7.36, 17.04], [1.37, 11.55, 17.04], [1.41, 3.15, 16.88], [8.46, 12.37, 18.13], [0.04, 6.4, 17.86], [1.38, 5.33, 18.7], [1.44, 0.98, 18.69], [8.32, 2.89, 18.88], [2.83, 9.45, 6.71], [4.24, 7.42, 7.6], [4.24, 11.49, 7.6], [2.82, 0.09, 8.05], [2.83, 6.22, 8.04], [4.24, 5.28, 9.0], [4.24, 1.02, 8.99], [4.24, 9.45, 9.06], [2.82, 7.34, 9.78], [2.83, 11.56, 9.78], [2.82, 3.15, 9.66], [4.24, 0.04, 10.6], [4.24, 6.26, 10.6], [5.65, 5.21, 11.42], [5.65, 1.1, 11.42], [5.65, 9.45, 11.44], [4.24, 7.36, 12.22], [4.24, 11.54, 12.22], [4.24, 3.15, 12.2], [2.82, 0.0, 13.02], [2.82, 6.3, 13.02], [4.24, 5.25, 13.86], [4.23, 1.05, 13.86], [4.24, 9.45, 13.88], [2.84, 7.38, 14.64], [2.81, 11.52, 14.62], [2.8, 3.16, 14.55], [4.23, 12.57, 15.47], [4.25, 6.33, 15.49], [5.67, 5.29, 16.32], [5.63, 1.02, 16.32], [5.65, 9.46, 16.4], [4.26, 7.38, 17.06], [4.2, 11.55, 17.04], [4.27, 3.1, 16.76], [2.78, 12.51, 17.86], [2.83, 6.55, 18.13], [4.35, 5.66, 18.86], [4.04, 1.1, 18.68], [2.98, 3.43, 18.88], [5.65, 9.45, 6.71], [7.06, 7.42, 7.6], [7.06, 11.49, 7.6], [5.65, 0.09, 8.05], [5.65, 6.22, 8.04], [7.06, 5.28, 9.0], [7.06, 1.02, 8.99], [7.06, 9.45, 9.06], [5.65, 7.34, 9.78], [5.65, 11.56, 9.78], [5.65, 3.15, 9.66], [7.06, 0.04, 10.6], [7.06, 6.26, 10.6], [0.0, 5.21, 11.42], [0.0, 1.1, 11.42], [8.47, 9.45, 11.44], [7.06, 7.36, 12.22], [7.06, 11.54, 12.22], [7.06, 3.15, 12.2], [5.65, 0.0, 13.02], [5.65, 6.3, 13.02], [7.07, 5.25, 13.86], [7.06, 1.05, 13.86], [7.06, 9.45, 13.88], [5.66, 7.38, 14.63], [5.64, 11.52, 14.64], [5.65, 3.15, 14.52], [7.05, 12.58, 15.49], [7.07, 6.33, 15.47], [0.03, 5.26, 16.24], [8.43, 1.03, 16.38], [8.48, 9.45, 16.4], [7.1, 7.36, 17.04], [7.04, 11.54, 17.06], [7.03, 3.2, 16.76], [5.53, 12.44, 18.04], [5.77, 6.48, 18.03], [7.25, 5.21, 18.68], [6.95, 0.65, 18.85], [5.65, 3.16, 18.93], [0.36, 6.31, 31.65], [0.36, 4.21, 31.76], [0.36, 4.21, 29.53], [0.36, 6.31, 29.55], [0.35, 6.31, 27.36], [0.36, 4.21, 27.38], [0.35, 4.21, 25.21], [0.35, 6.32, 25.17], [0.35, 6.32, 23.07], [0.35, 4.22, 23.02], [0.34, 4.24, 20.98], [0.31, 6.27, 20.47], [2.47, 8.41, 31.65], [2.48, 6.31, 31.76], [2.48, 6.31, 29.53], [2.47, 8.41, 29.55], [2.47, 8.41, 27.36], [2.48, 6.31, 27.38], [2.47, 6.32, 25.2], [2.47, 8.42, 25.17], [2.47, 8.42, 23.01], [2.46, 6.32, 22.97], [2.44, 6.39, 20.86], [2.46, 8.45, 20.78], [4.59, 6.31, 31.65], [4.59, 4.21, 31.76], [4.59, 4.21, 29.53], [4.59, 6.31, 29.55], [4.59, 6.31, 27.36], [4.59, 4.21, 27.38], [4.59, 4.22, 25.21], [4.59, 6.32, 25.18], [4.58, 6.33, 23.03], [4.58, 4.21, 23.03], [4.58, 4.22, 21.03], [4.54, 6.3, 20.73], [6.71, 8.41, 31.65], [6.71, 6.31, 31.76], [6.71, 6.31, 29.53], [6.71, 8.41, 29.55], [6.71, 8.41, 27.36], [6.71, 6.31, 27.38], [6.7, 6.32, 25.2], [6.71, 8.41, 25.17], [6.71, 8.42, 23.0], [6.7, 6.32, 22.97], [6.65, 6.37, 20.86], [6.7, 8.43, 20.77], [0.36, 10.51, 31.65], [0.36, 8.41, 31.76], [0.36, 8.41, 29.53], [0.36, 10.51, 29.55], [0.35, 10.51, 27.36], [0.36, 8.41, 27.38], [0.35, 8.42, 25.19], [0.36, 10.51, 25.17], [0.36, 10.51, 23.01], [0.35, 8.4, 22.95], [0.34, 8.43, 20.83], [0.37, 10.48, 20.78], [2.47, 0.01, 31.65], [2.48, 10.51, 31.76], [2.48, 10.51, 29.53], [2.47, 0.01, 29.55], [2.47, 0.01, 27.36], [2.48, 10.51, 27.38], [2.48, 10.51, 25.19], [2.48, 0.01, 25.17], [2.48, 0.0, 23.07], [2.48, 10.52, 22.95], [2.49, 10.5, 20.83], [2.52, 0.05, 20.46], [4.59, 10.51, 31.65], [4.59, 8.41, 31.76], [4.59, 8.41, 29.53], [4.59, 10.51, 29.55], [4.59, 10.51, 27.36], [4.59, 8.41, 27.38], [4.59, 8.42, 25.18], [4.59, 10.51, 25.17], [4.6, 10.51, 23.0], [4.59, 8.41, 22.96], [4.57, 8.44, 20.84], [4.61, 10.5, 20.77], [6.71, 0.01, 31.65], [6.71, 10.51, 31.76], [6.71, 10.51, 29.53], [6.71, 0.01, 29.55], [6.71, 0.01, 27.36], [6.71, 10.51, 27.38], [6.71, 10.51, 25.18], [6.71, 0.0, 25.18], [6.73, -0.0, 23.03], [6.72, 10.51, 22.96], [6.73, 10.48, 20.84], [6.76, 0.02, 20.72], [0.36, 2.11, 31.65], [0.36, 0.01, 31.76], [0.36, 0.01, 29.53], [0.36, 2.11, 29.55], [0.35, 2.11, 27.36], [0.36, 0.01, 27.38], [0.36, 0.0, 25.2], [0.36, 2.11, 25.18], [0.37, 2.09, 23.07], [0.37, 0.0, 22.97], [0.39, 12.53, 20.86], [0.41, 2.09, 20.62], [2.47, 4.21, 31.65], [2.48, 2.11, 31.76], [2.48, 2.11, 29.53], [2.47, 4.21, 29.55], [2.47, 4.21, 27.36], [2.48, 2.11, 27.38], [2.48, 2.11, 25.21], [2.47, 4.21, 25.18], [2.46, 4.23, 23.07], [2.48, 2.11, 23.02], [2.49, 2.08, 20.98], [2.42, 4.23, 20.62], [4.59, 2.11, 31.65], [4.59, 0.01, 31.76], [4.59, 0.01, 29.53], [4.59, 2.11, 29.55], [4.59, 2.11, 27.36], [4.59, 0.01, 27.38], [4.6, 0.0, 25.2], [4.59, 2.11, 25.18], [4.59, 2.09, 23.08], [4.6, 0.01, 22.97], [4.65, 12.56, 20.86], [4.59, 2.13, 20.61], [6.71, 4.21, 31.65], [6.71, 2.11, 31.76], [6.71, 2.11, 29.53], [6.71, 4.21, 29.55], [6.71, 4.21, 27.36], [6.71, 2.11, 27.38], [6.71, 2.1, 25.21], [6.71, 4.22, 25.18], [6.71, 4.23, 23.08], [6.72, 2.11, 23.03], [6.73, 2.11, 21.03], [6.72, 4.2, 20.61]], "largest_force_eV_per_A": 0.077}, "run_times": ["structure search with the learned potential PET-MAD and D3 (264 atoms): 461 s on 16 vCPUs (AMD EPYC).", "r²SCAN+rVV10 relaxation of a slab in our DFT code, 3 runs (120 to 264 atoms): 81 to 629 s each on 16 vCPUs (AMD EPYC, Intel Xeon).", "r²SCAN+rVV10 single point of a slab in our DFT code (264 atoms): 487 s on 60 vCPUs (AMD EPYC).", "r²SCAN+rVV10 single point of a slab in our DFT code, 2 runs (120 to 144 atoms): 128 to 194 s each on 16 vCPUs (AMD EPYC, Intel Xeon)."]}